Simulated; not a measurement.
{"formula": "C14H11NO4S", "space_group": "P-1", "property": "Bader charges", "method": {"name": "r²SCAN+rVV10, with Bader's analysis of the density", "program": "our DFT code", "known_error": "In our tests on over 100 crystals, our DFT code's and VASP's mean charges of an element differed by 0.01 e in the median, and by about 0.3 e at most, in perchlorates, where our DFT code's match a calculation with all the electrons."}, "notes": ["Sites are numbered by element in the order of the structure's list, and are given only where an element's atoms differ by 0.05 e or more.", "A Bader charge is not an oxidation state: in a salt it's usually smaller, and in an alloy it also counts how the atoms share the space.", "Our own script averages the atoms' charges, and gives any maximum of the density on a bond between two like atoms of a non-metal or metalloid to those atoms.", "The remaining notes are on the crystal's structure and ground state.", "In a crystal of molecules, the gap in r²SCAN+rVV10 was typically 35 to 45% narrower than by G₀W₀ in our tests."], "values": {"mean_charges_e": {"C": 0.18, "H": 0.08, "O": -1.27, "N": -1.42, "S": 3.13}, "charges_of_unlike_sites_e": {"C1": 0.01, "C2": -0.02, "C3": -0.02, "C4": -0.01, "C5": -0.02, "C6": 0.54, "C7": 0.0, "C8": 0.0, "C9": -0.22, "C10": 0.0, "C11": 0.38, "C12": 0.0, "C13": 0.45, "C14": 1.38, "H1": 0.07, "H2": 0.09, "H3": 0.11, "H4": 0.1, "H5": 0.09, "H6": 0.11, "H7": 0.1, "H8": 0.03, "H9": 0.04, "H10": 0.05, "H11": 0.09, "O1": -1.16, "O2": -1.36, "O3": -1.36, "O4": -1.18}, "mean_basin_volumes_Å3": {"C": 10.2, "H": 6.5, "O": 16.9, "N": 16.9, "S": 5.9}}, "structure": {"cell": {"a": 8.144, "b": 8.648, "c": 10.074, "alpha": 99.34, "beta": 93.1, "gamma": 115.25}, "sites": [["C", "2i", 0.0206, 0.2277, 0.0395], ["C", "2i", 0.0185, 0.5309, 0.8298], ["C", "2i", 0.0289, 0.2819, 0.4694], ["C", "2i", 0.0546, 0.8924, 0.3578], ["C", "2i", 0.0901, 0.691, 0.9213], ["C", "2i", 0.1051, 0.8349, 0.4681], ["C", "2i", 0.1287, 0.1647, 0.6889], ["C", "2i", 0.166, 0.5525, 0.2257], ["C", "2i", 0.202, 0.3102, 0.0976], ["C", "2i", 0.2132, 0.3398, 0.5173], ["C", "2i", 0.2598, 0.2804, 0.6255], ["C", "2i", 0.274, 0.4692, 0.1895], ["C", "2i", 0.3467, 0.8493, 0.6214], ["C", "2i", 0.4672, 0.5215, 0.2373], ["H", "2i", 0.0081, 0.6726, 0.6159], ["H", "2i", 0.0365, 0.894, 0.0345], ["H", "2i", 0.1082, 0.4713, 0.8022], ["H", "2i", 0.1607, 0.9828, 0.3105], ["H", "2i", 0.1721, 0.1211, 0.7731], ["H", "2i", 0.2246, 0.6778, 0.2955], ["H", "2i", 0.2334, 0.7532, 0.9649], ["H", "2i", 0.2948, 0.7074, 0.6064], ["H", "2i", 0.3021, 0.8973, 0.7131], ["H", "2i", 0.3195, 0.4312, 0.4707], ["H", "2i", 0.4952, 0.911, 0.6318], ["O", "2i", 0.2875, 0.8982, 0.506], ["O", "2i", 0.343, 0.0935, 0.1381], ["O", "2i", 0.4367, 0.2453, 0.9492], ["O", "2i", 0.4465, 0.3329, 0.6704], ["N", "2i", 0.4602, 0.5799, 0.8093], ["S", "2i", 0.3826, 0.2473, 0.0829]], "relaxed_in": "r²SCAN+rVV10", "starting_structure": "a measured one from the Crystallography Open Database"}, "ground_state": {"method": "r²SCAN+rVV10", "program": "our DFT code", "energy_above_hull_meV_per_atom": 287, "magnetic_order": "none"}, "notes_on_the_results": {"notes": ["The basins leave out 3% of the cell, where the density is under 0.001 electrons per bohr³.", "The remaining notes are on the crystal's structure and ground state.", "Its volume ends 5% smaller than in the measured structure from which it began. The calculation leaves out thermal and zero-point expansion."]}, "run_times": {"this_property": ["Our DFT code, r²SCAN+rVV10 single point with Bader charges (62 atoms, 64 k-points): 69 s on 16 vCPUs (Intel Xeon)."]}}